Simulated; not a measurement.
{"formula": "ScAlN2", "space_group": "Pmc2_1", "property": "point defect", "of": {"defect": "C on N's site", "site": ["N", "2a", 0, 0.1831, 0.5643]}, "method": {"name": "HSE06 supercell at one k-point, with the atoms held where r²SCAN left them after a search in PBEsol, and corrected for its size", "program": "VASP 6.6.1, with our DFT code for the band gap and the permittivities, and pydefect 0.10.1 for the correction", "known_error": "Only two deep acceptors' levels were checked, which were 0.06 and 0.13 eV deeper than measured."}, "notes": ["Charges from +1 to −1 were calculated, in a supercell of 64 atoms whose images lie 9.9 Å apart. There, at one mean-value k-point, away from Γ, VASP relaxed nine defect structures with PBEsol, and then, with r²SCAN, the best at each charge that the defect held. A relaxation stops, often at its first step in the second functional, once it is predicted to gain under 4 meV more in the first or 8 meV in the second, and that gain is counted. One that runs out of steps may have up to 50 meV left. The size correction (after Kumagai and Oba) uses a static permittivity of 9.8 to 15.4 by axis. Of two sites it is on the one that is lowest at a charge of −1, by 0.54 eV in PBEsol. Its other charges were started only there, and on another site its levels may differ.", "Each charge's spin was chosen in PBEsol, at a k-point that splits degenerate levels, so a higher one may be the true one. Only the nearest neighbours are listed, so longer bonds may be left out.", "The remaining notes are on the crystal's structure and ground state.", "The gap in r²SCAN is typically 20 to 30% too narrow, by our tests."], "caution": "Some of these results are doubtful; see the notes after them.", "values": {"host_band_gap_eV": 4.22, "stable_charges": [1, 0, -1], "transition_levels": [{"charges": "+1/0", "above_valence_band_eV": 0.87, "below_conduction_band_eV": 3.36}, {"charges": "0/-1", "above_valence_band_eV": 1.55, "below_conduction_band_eV": 2.67}]}, "structure": {"cell": {"a": 3.323, "b": 5.904, "c": 4.952}, "sites": [["Sc", "2a", 0, 0.1755, 0], ["Al", "2b", 0.5, 0.3403, 0.4814], ["N", "2a", 0, 0.1831, 0.5643], ["N", "2b", 0.5, 0.3594, 0.1015]], "relaxed_in": "r²SCAN", "starting_structure": "an ordered model of a disordered alloy, made by putting other elements into a structure from the Materials Project or the Crystallography Open Database and relaxing it with the learned potential PET-OMat"}, "ground_state": {"method": "r²SCAN", "program": "our DFT code", "energy_above_hull_meV_per_atom": 197, "magnetic_order": "none"}, "notes_on_the_results": {"notes": ["VASP then ran HSE06 on four of the defect's structures and on the perfect cell, with the atoms held. Those are the states that were stable in r²SCAN or might become so, and the hybrid hasn't tested any other charge. The valence-band top is the perfect cell's highest level, moved by r²SCAN's step from its k-point to the true top, and the gap of 4.2 eV is HSE06's by our DFT code.", "As the Fermi level rises through the gap, the defect's charge goes from +1 to 0, then −1. (+1/0) lies 0.87 eV above the valence-band top and 3.36 eV below the conduction-band bottom. (0/−1) lies 1.55 eV above the valence-band top and 2.67 eV below the conduction-band bottom.", "Counting from the valence-band top, the study from r²SCAN's energies, in the same gap, has (+1/0) at 0.95 eV; (0/−1) at 1.65 eV.", "At a charge of −1, it has 2 Al at 1.99 Å and 3 Sc at 2.15 to 2.54 Å, where N had 2 Al at 1.95 Å and 3 Sc at 2.14 to 2.79 Å. At a charge of 0, with one unpaired electron and 52% of the atoms' spin on one C, it has 2 Al at 2.02 Å and 3 Sc at 2.20 to 2.73 Å, where N had 2 Al at 1.95 Å and 3 Sc at 2.14 to 2.79 Å. At a charge of +1, with two unpaired electrons and 56% of the atoms' spin on one C, it has 2 Al at 2.05 Å and 3 Sc at 2.31 to 2.81 Å, where N had 2 Al at 1.95 Å and 3 Sc at 2.14 to 2.79 Å.", "HSE06 often makes so wide a gap too narrow, by a few tenths of an eV or, in the widest, by over 2 eV, so levels may lie further from one edge or both than is given, and one just inside the true gap may be missed.", "The remaining notes are on the crystal's structure and ground state.", "Another structure of this formula, one from the Materials Project in space group Pna2_1, lies 20 meV per atom below the crystal."]}, "run_times": {"this_property": ["Our DFT code, r²SCAN single point (8 atoms, 90 k-points): 6 s on 4 vCPUs (Intel Xeon).", "Our DFT code, HSE06 single point with band energies (8 atoms, 64 k-points, bands at 2 k-points): 16 s on 16 vCPUs (AMD EPYC).", "Our DFT code, r²SCAN single point with band energies (8 atoms, 250 k-points, bands at 4 k-points): 10 s on 4 vCPUs (Intel Xeon).", "Our DFT code, r²SCAN DFPT Γ-point phonons, permittivity and Born charges with their ground state (8 atoms, 90 k-points, further k-points of its own for the field's response): 10 s on 16 vCPUs (AMD EPYC).", "pydefect, finite-size charge corrections, 16 runs: 2 to 4 s each on 4 vCPUs, summing to 43 s.", "Its runs, timed or not, include those on the perfect crystal, and the semilocal search for the defect's structures."]}}